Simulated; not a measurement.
{"formula": "BaPb2F6", "space_group": "C2/m", "property": "effective masses", "method": {"name": "r²SCAN without spin–orbit coupling or phonons, as the bare bands' conductivity masses, averaged over each edge's carriers at 300 K", "program": "The DFT code and BoltzTraP2 26.3.1"}, "notes": ["A carrier's mass is the harmonic mean over directions.", "The distance to the next band is the least at one k-point, among the states within 0.1 eV of the edge.", "Spin–orbit coupling on its heavy atoms can change the masses markedly.", "Coordinates of k are in the reciprocal axes of the conventional cell.", "The remaining notes are on the crystal's structure and ground state.", "Without spin–orbit coupling, the gap in r²SCAN of a halide of Tl or Pb is typically about 10% too narrow.", "With spin–orbit coupling a gap in r²SCAN is usually too narrow, so it needn't be nearer the real one than the gap without."], "caution": "Some of these results are doubtful; see the notes after them.", "values": {"electron_mass_mₑ": 1.1, "electron_masses_by_direction_mₑ": {"along b": 0.57, "at 10° from a": 1.5, "at 10° from the normal to the ab plane": 3.5}, "electron_density_of_states_mass_mₑ": 2.1, "effective_density_of_conduction_states_at_300_K_per_cm3": 7.4e+19, "conduction_bottom_at": "zone-boundary point k = (0.5, 0.5, −0.5)", "distance_to_the_next_conduction_band_eV": 0.31, "hole_mass_mₑ": 4.2, "hole_masses_by_direction_mₑ": {"along b": 1.8, "at 14° from the normal to the bc plane": 8.9, "at 14° from c": 24}, "hole_density_of_states_mass_mₑ": 7.1, "effective_density_of_valence_states_at_300_K_per_cm3": 4.7e+20, "valence_top_at": "near k = (0, 0.45, 0)", "distance_to_the_next_valence_band_eV": 0.24}, "structure": {"cell": {"a": 12.828, "b": 4.463, "c": 8.21, "beta": 121.99}, "sites": [["Ba", "2a", 0, 0, 0], ["Pb", "4i", 0.1788, 0, 0.6232], ["F", "4i", 0.0226, 0, 0.7023], ["F", "4i", 0.2381, 0, 0.3665], ["F", "4i", 0.3659, 0, 0.9166]], "relaxed_in": "r²SCAN", "starting_structure": "a calculated one from the Alexandria database"}, "ground_state": {"method": "r²SCAN", "program": "dft", "energy_above_hull_meV_per_atom": 101, "magnetic_order": "none"}, "notes_on_the_results": {"on_the_method": {"known_error": "We have no test on bands as narrow as its holes', whose masses depend strongly on the functional, and whose real carriers often hop as small polarons."}}, "run_times": {"this_property": ["r²SCAN single point with band energies (9 atoms, 45 k-points, bands at 85 k-points): 13 s on 4 vCPUs (Intel Xeon).", "r²SCAN single point with band energies, 4 runs (9 atoms, 45 k-points): from 9 s (bands at 282 k-points) to 15 s (bands at 260 k-points) on 16 vCPUs (Intel Xeon), summing to 48 s.", "BoltzTraP2, band interpolation and Boltzmann transport (9 atoms, 4 bands, 595 irreducible k-points): 7 s on 4 vCPUs (Intel Xeon).", "Together these used 14 vCPU-minutes."]}}